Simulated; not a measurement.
{"formula": "La4Ni3O10", "space_group": "Cmce", "property": "relaxed structure and ground state", "method": {"name": "r²SCAN+D3", "program": "dft", "in_general": "The crystal is relaxed with density functional theory in a plane-wave PAW code, using r²SCAN+D3, with spin. That is r²SCAN, a meta-GGA functional, with the D3(BJ) correction for dispersion forces. DFT starts from a learned potential's guess (PET-MAD or PET-OMat) where that lies near the starting structure, and from the starting structure too where the guess goes far. A few collinear magnetic orders are tried wherever a moment survives, and the relaxation keeps the starting symmetry unless such an order lowers it. All this is at 0 K, for perfectly ordered crystals, without zero-point energy, spin–orbit coupling or a Hubbard U. D3 adds an attraction between pairs of atoms, whose strength goes by their elements and their numbers of neighbours. It is used with Becke–Johnson damping and without its three-body term. D4 has one, but its pair terms differ too, since they depend on charges and have other fitted numbers. In the binding between layers, chains or molecules, that difference outweighed the triples in about half of 38 crystals that we compared. For some elements the pairs' strength can change abruptly with the number of neighbours, which put steps of up to 75 meV per atom in the energies of their measured crystals as we scaled the cells. Such steps turned up with Cr, Mn, Fe, Co, Ni, Ge, Mo, Tc, Ru, Pd, In, Sn, W, Re, Tl and Pb, though seldom with some of them.", "caveats": ["The ground state's runs didn't search the filling of the open d or f shell, so a state of lower energy, perhaps with a gap, may have been missed."]}, "notes": ["The dispersion term of r²SCAN+D3 can change abruptly with an atom's number of neighbours. As we scaled measured crystals' cells, this put steps of up to 15 meV per atom in the energies of some with Ni. We didn't check this crystal or its elements' references for such a step. One could make its cell and energy wrong."], "values": {"volume_Å3_per_atom": 12.06, "density_g_per_cm3": 7.22, "formation_energy_eV_per_atom": -2.733, "band_gap_eV": 0.0, "magnetic_order": "ferromagnetic", "net_spin_moment_μB_per_formula_unit": 4.0, "largest_atomic_spin_moment_μB": 1.29}, "structure": {"cell": {"a": 5.391, "b": 27.774, "c": 5.478}, "sites": [["La", "8f", 0, 0.0677, 0.4987], ["La", "8f", 0, 0.1986, 0.4903], ["Ni", "4a", 0, 0, 0], ["Ni", "8f", 0, 0.1387, 0.9983], ["O", "8e", 0.25, 0.0095, 0.25], ["O", "8e", 0.25, 0.1324, 0.25], ["O", "8e", 0.25, 0.354, 0.25], ["O", "8f", 0, 0.0676, 0.939], ["O", "8f", 0, 0.2161, 0.0388]], "relaxed_in": "r²SCAN+D3", "starting_structure": "a measured one from the Crystallography Open Database", "before_relaxation": {"space_group": "Cmce", "cell": {"a": 5.413, "b": 27.96, "c": 5.462}, "sites": [["La", "8f", 0, 0.0674, 0.4985], ["La", "8f", 0, 0.1997, 0.4908], ["Ni", "4a", 0, 0, 0], ["Ni", "8f", 0, 0.138, 0.9963], ["O", "8e", 0.25, 0.0057, 0.25], ["O", "8e", 0.25, 0.1338, 0.25], ["O", "8e", 0.25, 0.3549, 0.25], ["O", "8f", 0, 0.0689, 0.9553], ["O", "8f", 0, 0.2147, 0.0301]]}}, "measured": ["Measured at an unlisted temperature: a = 5.413 Å, b = 27.960 Å and c = 5.462 Å (Ling et al., Journal of Solid State Chemistry 152, 517, 2000; COD 1521522). The relaxed volume is 0.8% smaller. In the measured cell, the relaxed fractional coordinates put every atom within 0.11 Å of its measured place."], "notes_on_the_results": {"notes": ["Relaxed La₄Ni₃O₁₀: space group Cmce, 34 atoms in the primitive cell, 12.06 Å³ per atom, 7.22 g/cm³", "Neighbours: La1 has 11 O at 2.41 to 2.91 Å [1 more O at 3.07 Å]. La2 has 9 O at 2.38 to 3.04 Å. Ni1 has 6 O (2 at 1.91 and 4 at 1.94 Å) [NiO₆ octahedron]. Ni2 has 6 O at 1.93 to 2.16 Å [NiO₆ octahedron, uneven bonds]. O1 and O3 have 2 Ni at 1.93 to 1.94 Å (164 to 168° apart) and 4 La (2 at 2.44 to 2.51 and 2 at 2.88 to 2.91 Å). O2 has 2 Ni at 1.94 Å (170° apart) and 4 La at 2.63 Å. O4 has 2 Ni at 1.91 and 2.00 Å (161° apart) and 3 La (1 at 2.41 and 2 at 2.72 Å). O5 has 1 Ni at 2.16 Å and 5 La at 2.38 to 3.04 Å. The shortest La–Ni distance is 3.17 Å, La–La 3.64 Å and Ni–Ni 3.83 Å.", "DFT ends in this structure both from the starting structure and from a learned potential's guess.", "Formation energy: −2.733 eV per atom, from double hcp La (space group P6_3/mmc), ferromagnetic fcc Ni (space group Fm-3m) and O₂ molecules.", "Magnetism: undecided, since the lowest states are too close to rank with confidence. One has opposed spins and no net moment, and the results here are for another, which is ferromagnetic, with a net moment of 4.00 μB per formula unit (μ₀M = 0.227 T). The pairs that O bridges at over 140° are Ni–O–Ni at 3.85 Å (161 to 170°). The moments within atomic spheres, whose radii are about 0.4 of each atom's shortest bond and so grow with it, are Ni1 0.99, Ni2 1.29, O5 0.06 μB.", "No state is clearly lower than this one, of those found from 23 collinear starts. On the structure relaxed from parallel spins, rougher runs with fewer k-points give the states these energies in meV per Ni, by the share of pairs that are opposed: none of Ni2–Ni2 at 3.83 Å, none of Ni1–Ni1 at 3.84 Å, none of Ni1–Ni2 at 3.85 Å and all of Ni2–Ni2 at 6.74 Å, −0.1; parallel, 0; half of Ni2–Ni2 at 3.83 Å, half of Ni1–Ni1 at 3.84 Å, none of Ni1–Ni2 at 3.85 Å and all of Ni2–Ni2 at 6.74 Å, +6.1. With the full k-points, and relaxed only where that promised a gain, the best other state lies 0.1 meV per Ni lower. That is within these runs' error, and here parallel spins are shown. The list leaves out further states, from +7.6 up.", "Band gap (r²SCAN+D3): none, so it is a metal. The density of states at the Fermi level, averaged over about 0.1 eV, is 0.11 per eV per atom. Its spin polarisation is 100%, in favour of the majority spin. It is a half-metal: the minority spin has a gap of 1.22 eV, with the Fermi level 0.75 eV above the gap's lower edge."]}, "run_times": {"this_calculation": ["The learned potential PET-OMat, first guess at the structure, which DFT may not use (34 atoms): 14 s on 4 vCPUs (AMD EPYC).", "r²SCAN+D3 single point, 2 runs (34 atoms): 23 s (60 k-points, light settings) and 55 s (20 k-points, spin-polarised) on 4 vCPUs (Intel Xeon).", "r²SCAN+D3 single point, 23 runs (spin-polarised): from 12 s (34 atoms, 72 k-points, light settings) to 2.8 min (68 atoms, 120 k-points) on 16 vCPUs, summing to 24 min.", "r²SCAN+D3 relaxation, 5 runs (34 atoms, spin-polarised): from 51 s (40 k-points, 6 steps) to 6.0 min (100 k-points, 12 steps) on 16 vCPUs, summing to 12 min.", "r²SCAN+D3 single point, 6 runs (spin-polarised, light settings): from 67 s (34 atoms, 60 k-points) to 13 min (68 atoms, 30 k-points) on 16 vCPUs, summing to 22 min.", "r²SCAN+D3 single point with band energies, 2 runs (34 atoms, 240 k-points, spin-polarised): 48 s (bands at 8 k-points) and 3.6 min (bands at 123 k-points) on 16 vCPUs.", "s-dftd3, D3 dispersion energies at several volumes (34 atoms): 1 s on 4 vCPUs (AMD EPYC).", "Together these used 17 vCPU-hours."]}}